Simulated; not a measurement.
{"material": "amorphous SiO₂/largely crystalline HfO₂ with an oxide layer of 75% Ti and 25% V", "family": "dipole layers between amorphous silica and largely crystalline hafnia", "design": {"dopant": "V", "codopant": "Ti", "share": 75}, "added_cations_1e14_per_cm2": {"Ti": 5.44, "V": 1.81}, "method": "Learned potentials made this structure. NEP89 quenched the two films, and PET-MAD relaxed them, and then, with every mass set to 25 u, melted the middle of the stack at 5000 K, held it at 3200 K for 4.5 ps, cooled it to 1400 K in 9 ps and then to 100 K, and relaxed it. r²SCAN at 500 eV (PAW, Γ point, dipole correction) then relaxed it for up to 12 steps, towards 0.12 eV/Å. Atoms tagged 0 stayed where the potentials put them, and those tagged 2 moved as one body. The undoped stacks' and crystalline oxides' values were calculated beforehand in the DFT code, with the same PAW files. A threshold shift is the vacuum step of a blank, which is the same stack with a layer of HfO₂, less this stack's.", "check_against_measurements": "This method missed its check: for six elements, differences between mean shifts were 0.32 V off, where 0.25 was allowed and predicting no change gives 0.44. That supports a large change's direction, and not its size. The other quantities are unchecked. Measured with Ti alone, in other stacks: about +0.25 V for 1 nm of its oxide (Maeng et al., Applied Physics Letters 96, 082905, 2010). No measured shift was compared for V.", "limits": "There is no silicon channel, gate metal or fixed charge, and the layer was put at the interface by hand. The potentials have no explicit long-range electrostatics. PET-MAD's energies favour large dipoles more than r²SCAN's do, so it probably exaggerates differences between layers. The slab's free faces can set its gap. The melt's height is fixed by an assumed volume for each oxide, which the added thickness mostly repeats.", "note": "This is one small glass. Its step scatters from glass to glass by 0.6 to 1.2 V, depending on the layer, so only the mean of many is a prediction. A state's shares are as the DFT code divides it among the atoms, and another division would give other shares.", "zero_of_the_shifts": "The blank only adds HfO₂ to HfO₂, which should shift nothing, yet its vacuum step lies 0.26 ± 0.05 V from that of the stack with no layer, for an unknown cause. So the zero of these shifts is unsure by about that much, and those from the blank were mostly more negative than the measured ones. This layer's mean shift is negative from the blank and positive from the stack with no layer, so the calculation doesn't show which way it moves a threshold.", "threshold_shift_of_all_cells_V": {"mean": -0.18, "standard_error": 0.066, "cells": 126, "mean_from_the_stack_with_no_layer": 0.095}, "r2SCAN": {"vacuum_step_hafnia_less_silica_eV": -0.367, "slab_gap_eV": 2.571, "highest_filled_state_shares": {"O": 0.93, "Si": 0.0, "Hf": 0.07, "V": 0.0, "Ti": 0.0}, "lowest_empty_state_shares": {"O": 0.24, "Si": 0.01, "Hf": 0.02, "V": 0.48, "Ti": 0.26}, "threshold_shift_V": -1.328, "largest_force_left_eV_per_angstrom": 0.143, "dopants": {"Ti": {"effective_coordination_number": 4.23, "oxygen_bond_angstrom": 1.859, "share_of_its_oxygens_on_Si": 0.5, "share_of_its_oxygens_on_Hf": 0.38}, "V": {"effective_coordination_number": 3.67, "oxygen_bond_angstrom": 1.697, "share_of_its_oxygens_on_Si": 0.25, "share_of_its_oxygens_on_Hf": 0.38}}, "Si_O_Si_bridges": 41, "oxygens_on_one_Si": 14, "O_O_bonds": 0}, "structure_from_the_learned_potentials": {"cell_angstrom": [10.5, 10.5, 29.0], "elements": "O O O O O Si Si O O O O O O O Si O O Si O O O Si Si Si Si O O Si O O O Si O Si O O O O O O O Si O O O Si O Si O O Si Si O O Si O Si O O Si Si O O O Si O Si O O Si O Si O O O O Hf Hf O Hf Hf O O O O O O O O Hf O O Hf Hf O Hf O Hf Hf O O O Hf O Hf Hf O Hf O Hf O O O O Hf O Hf Hf O Hf O Hf O Hf O O O O O O O O O O O O O O O Hf Hf Hf O O O V Ti O O O O O O V O O O O O Ti O O O Ti Ti Ti O Ti O", "tags": "0001000011000001111000010111010011111001001001101011111011010011100111102112122122111112222121222111112112221121221212221112111222121122212121121111111111111111111111111", "positions_angstrom": [[8.595, 2.858, 5.019], [7.49, 2.323, 7.33], [4.572, 2.184, 7.614], [7.954, 5.778, 10.446], [8.938, 7.068, 8.271], [7.246, 3.088, 5.92], [4.482, 1.883, 6.025], [7.182, 4.684, 6.203], [7.567, 3.464, 11.532], [4.476, 10.316, 9.568], [0.291, 10.341, 7.684], [3.583, 8.041, 5.567], [9.866, 8.601, 5.978], [5.073, 6.066, 6.132], [10.054, 2.414, 5.622], [0.348, 5.922, 13.689], [1.593, 8.021, 14.99], [4.097, 1.511, 9.019], [2.515, 0.998, 9.011], [5.875, 2.416, 5.341], [7.478, 7.368, 6.169], [3.532, 6.531, 6.172], [8.811, 2.454, 8.252], [1.999, 1.637, 12.471], [6.568, 6.095, 6.706], [8.872, 3.685, 9.274], [2.132, 8.804, 10.086], [0.412, 6.924, 14.939], [2.935, 6.519, 7.692], [2.004, 5.308, 11.87], [10.207, 0.818, 5.284], [3.209, 9.513, 6.155], [7.105, 7.881, 15.389], [0.779, 7.832, 10.017], [7.553, 7.512, 12.767], [4.742, 2.096, 10.328], [9.0, 1.121, 9.21], [2.65, 5.409, 5.358], [6.499, 6.269, 8.327], [3.181, 4.568, 9.763], [4.184, 0.282, 5.78], [2.167, 3.931, 5.899], [9.979, 4.653, 11.547], [8.343, 9.506, 7.796], [10.048, 2.59, 7.232], [7.674, 6.858, 9.317], [9.434, 7.66, 14.868], [9.527, 10.202, 8.694], [9.934, 0.945, 18.044], [0.786, 3.398, 5.195], [7.956, 7.088, 14.265], [2.873, 4.074, 11.301], [10.152, 9.016, 9.68], [1.15, 6.358, 9.287], [0.503, 5.786, 12.097], [2.064, 4.099, 7.533], [2.894, 9.894, 9.19], [1.939, 2.71, 11.249], [1.741, 9.798, 5.56], [8.621, 4.357, 10.723], [8.673, 8.107, 7.002], [3.147, 9.31, 7.757], [0.285, 7.281, 11.469], [2.359, 0.967, 18.11], [7.283, 8.737, 11.734], [3.262, 2.797, 5.494], [2.335, 5.307, 8.604], [7.395, 8.203, 10.184], [8.462, 9.808, 12.193], [7.094, 2.51, 12.72], [2.467, 6.552, 20.091], [0.245, 10.005, 6.094], [3.881, 2.89, 23.914], [5.118, 2.625, 20.281], [7.246, 10.242, 16.793], [1.439, 2.889, 23.975], [8.997, 1.079, 19.893], [2.588, 4.639, 23.549], [9.089, 8.138, 21.96], [0.973, 10.009, 18.479], [10.5, 6.388, 22.45], [9.129, 9.894, 23.91], [4.974, 6.382, 20.363], [9.855, 8.681, 17.823], [7.761, 6.42, 19.838], [2.576, 2.947, 20.05], [6.124, 1.312, 12.319], [9.129, 2.893, 23.913], [6.687, 2.891, 23.967], [2.587, 1.138, 23.548], [6.368, 1.141, 22.149], [10.29, 9.921, 20.204], [7.834, 4.64, 23.541], [3.376, 4.783, 19.89], [1.439, 9.887, 23.973], [0.002, 2.89, 22.444], [9.091, 1.147, 21.957], [8.502, 1.382, 16.646], [3.519, 1.228, 19.858], [2.219, 8.469, 17.855], [4.864, 1.06, 18.098], [7.887, 5.496, 14.349], [2.588, 8.137, 23.55], [9.865, 4.232, 17.965], [9.154, 4.726, 19.856], [5.25, 6.391, 22.44], [6.364, 4.641, 22.15], [7.835, 8.14, 23.542], [1.644, 3.365, 16.283], [6.129, 6.451, 18.661], [3.841, 1.141, 21.963], [1.936, 4.944, 18.337], [6.688, 6.391, 23.966], [3.881, 9.893, 23.92], [8.963, 8.073, 19.703], [3.839, 8.145, 21.963], [3.498, 8.162, 19.898], [7.838, 1.141, 23.54], [1.116, 1.14, 22.159], [0.003, 9.888, 22.444], [7.43, 3.891, 19.496], [6.049, 2.988, 18.547], [7.067, 2.835, 16.555], [5.25, 2.89, 22.441], [7.446, 8.137, 18.092], [7.43, 1.371, 18.673], [9.836, 2.286, 15.452], [1.114, 4.641, 22.163], [1.441, 6.388, 23.981], [3.884, 6.391, 23.917], [4.999, 8.198, 18.481], [6.689, 9.891, 23.968], [3.744, 6.879, 16.307], [8.417, 1.829, 13.334], [9.086, 4.646, 21.958], [3.837, 4.644, 21.96], [9.129, 6.39, 23.922], [9.956, 2.848, 20.335], [1.116, 8.135, 22.161], [6.626, 4.534, 15.535], [5.25, 9.891, 22.444], [6.26, 9.895, 18.699], [2.366, 9.876, 20.026], [6.366, 8.142, 22.151], [9.064, 10.284, 15.179], [0.841, 4.598, 17.207], [4.876, 0.425, 11.453], [10.202, 6.477, 20.269], [4.981, 10.009, 20.309], [4.215, 1.938, 15.435], [1.738, 0.528, 15.805], [3.196, 0.562, 12.197], [6.952, 5.549, 17.119], [2.9, 8.205, 16.248], [2.334, 2.586, 13.778], [4.003, 9.566, 16.029], [4.09, 3.876, 12.327], [0.513, 6.057, 16.279], [5.78, 9.338, 11.816], [3.546, 0.76, 16.587], [7.764, 9.774, 20.034], [4.642, 4.662, 15.139], [4.832, 4.657, 18.437], [4.281, 3.3, 14.111], [1.084, 2.032, 15.173], [9.335, 0.32, 13.439], [0.606, 0.938, 13.011], [8.306, 8.758, 16.495], [6.233, 3.226, 13.875]]}, "structure_after_r2SCAN": {"cell_angstrom": [10.5, 10.5, 29.0], "elements": "O O O O O Si Si O O O O O O O Si O O Si O O O Si Si Si Si O O Si O O O Si O Si O O O O O O O Si O O O Si O Si O O Si Si O O Si O Si O O Si Si O O O Si O Si O O Si O Si O O O O Hf Hf O Hf Hf O O O O O O O O Hf O O Hf Hf O Hf O Hf Hf O O O Hf O Hf Hf O Hf O Hf O O O O Hf O Hf Hf O Hf O Hf O Hf O O O O O O O O O O O O O O O Hf Hf Hf O O O V Ti O O O O O O V O O O O O Ti O O O Ti Ti Ti O Ti O", "tags": "0001000011000001111000010111010011111001001001101011111011010011100111102112122122111112222121222111112112221121221212221112111222121122212121121111111111111111111111111", "positions_angstrom": [[8.595, 2.858, 5.019], [7.49, 2.323, 7.33], [4.572, 2.184, 7.614], [7.952, 5.773, 10.448], [8.938, 7.068, 8.271], [7.246, 3.088, 5.92], [4.482, 1.883, 6.025], [7.182, 4.684, 6.203], [7.614, 3.42, 11.544], [4.463, 10.384, 9.587], [0.291, 10.341, 7.684], [3.583, 8.041, 5.567], [9.866, 8.601, 5.978], [5.073, 6.066, 6.132], [10.054, 2.414, 5.622], [0.612, 6.036, 13.732], [1.76, 8.339, 14.912], [4.088, 1.525, 9.027], [2.502, 1.022, 8.989], [5.875, 2.416, 5.341], [7.478, 7.368, 6.169], [3.532, 6.531, 6.172], [8.811, 2.454, 8.252], [1.952, 1.749, 12.543], [6.568, 6.095, 6.706], [8.908, 3.676, 9.299], [2.134, 8.823, 10.08], [0.555, 7.262, 14.787], [2.935, 6.519, 7.692], [2.005, 5.368, 11.765], [10.207, 0.818, 5.284], [3.209, 9.513, 6.155], [7.488, 8.387, 15.408], [0.785, 7.843, 10.014], [7.432, 7.71, 12.81], [4.729, 2.171, 10.322], [8.988, 1.117, 9.2], [2.65, 5.409, 5.358], [6.499, 6.269, 8.327], [3.213, 4.566, 9.725], [4.184, 0.282, 5.78], [2.167, 3.931, 5.899], [9.956, 4.712, 11.644], [8.343, 9.506, 7.796], [10.048, 2.59, 7.232], [7.672, 6.873, 9.334], [9.708, 8.068, 14.329], [9.527, 10.202, 8.694], [9.994, 1.476, 18.125], [0.786, 3.398, 5.195], [8.159, 7.486, 14.24], [2.88, 4.121, 11.269], [10.15, 9.02, 9.673], [1.148, 6.37, 9.268], [0.533, 5.839, 12.132], [2.064, 4.099, 7.533], [2.9, 9.917, 9.19], [1.939, 2.769, 11.266], [1.741, 9.798, 5.56], [8.643, 4.364, 10.75], [8.673, 8.107, 7.002], [3.147, 9.31, 7.757], [0.274, 7.306, 11.458], [2.427, 1.519, 18.215], [7.311, 8.894, 11.715], [3.262, 2.797, 5.494], [2.335, 5.307, 8.604], [7.405, 8.229, 10.202], [8.495, 9.943, 12.204], [7.062, 2.663, 12.846], [2.431, 7.099, 20.205], [0.245, 10.005, 6.094], [3.874, 3.426, 24.018], [5.198, 3.132, 20.371], [7.315, 10.814, 16.993], [1.432, 3.425, 24.078], [9.056, 1.609, 19.982], [2.582, 5.174, 23.652], [9.082, 8.674, 22.064], [1.032, 10.543, 18.529], [10.493, 6.924, 22.554], [9.122, 10.43, 24.014], [4.941, 6.863, 20.448], [9.903, 9.217, 17.923], [7.761, 7.064, 20.08], [2.605, 3.466, 20.153], [5.864, 1.62, 12.596], [9.122, 3.429, 24.016], [6.68, 3.427, 24.071], [2.58, 1.674, 23.651], [6.361, 1.677, 22.253], [10.336, 10.437, 20.293], [7.828, 5.176, 23.645], [3.338, 5.328, 19.98], [1.432, 10.423, 24.077], [-0.005, 3.426, 22.548], [9.084, 1.683, 22.06], [8.522, 1.96, 16.778], [3.558, 1.752, 19.965], [2.222, 8.986, 17.847], [4.936, 1.515, 18.186], [8.066, 5.914, 14.517], [2.581, 8.673, 23.654], [9.872, 4.82, 18.075], [9.089, 5.324, 19.967], [5.243, 6.927, 22.544], [6.357, 5.177, 22.254], [7.828, 8.676, 23.646], [1.624, 3.913, 16.364], [6.206, 6.836, 18.801], [3.834, 1.677, 22.066], [1.941, 5.562, 18.354], [6.681, 6.927, 24.069], [3.874, 10.429, 24.023], [8.997, 8.644, 19.827], [3.832, 8.68, 22.067], [3.522, 8.659, 20.006], [7.831, 1.677, 23.643], [1.11, 1.676, 22.262], [-0.004, 10.424, 22.547], [7.269, 4.861, 19.258], [6.007, 3.524, 18.597], [7.068, 3.429, 16.624], [5.244, 3.426, 22.545], [7.494, 8.618, 18.2], [7.578, 2.155, 18.786], [9.854, 2.748, 15.501], [1.108, 5.177, 22.266], [1.434, 6.924, 24.084], [3.877, 6.927, 24.02], [5.047, 8.667, 18.616], [6.682, 10.427, 24.072], [3.8, 7.339, 16.434], [8.309, 1.875, 13.492], [9.079, 5.182, 22.061], [3.83, 5.18, 22.064], [9.122, 6.926, 24.025], [9.851, 3.432, 20.43], [1.109, 8.671, 22.265], [6.595, 5.055, 15.522], [5.243, 10.427, 22.548], [6.223, 10.332, 18.798], [2.409, 10.39, 20.076], [6.359, 8.678, 22.255], [9.192, 10.664, 15.361], [0.815, 5.183, 17.259], [4.836, 0.621, 11.539], [10.203, 6.99, 20.34], [5.002, 10.53, 20.422], [4.209, 2.379, 15.543], [1.716, 0.98, 15.992], [3.14, 0.655, 12.263], [6.598, 6.283, 16.956], [2.94, 8.643, 16.272], [2.298, 2.755, 13.804], [4.04, 10.025, 16.068], [4.114, 3.996, 12.275], [0.413, 6.582, 16.247], [5.862, 9.613, 11.756], [3.581, 1.188, 16.696], [7.786, 10.364, 20.066], [4.612, 5.052, 14.962], [4.739, 5.123, 18.504], [4.355, 3.586, 14.083], [1.112, 2.516, 15.33], [9.343, 0.422, 13.54], [0.533, 1.061, 12.984], [8.395, 9.325, 16.682], [6.344, 3.623, 13.917]]}, "run_times": ["melt and quench of 2 cells with the learned potential PET-MAD, 64 runs (169 atoms): 1,965 to 6,290 s each on 4 vCPUs (AMD EPYC, Intel Xeon).", "r²SCAN relaxation, 128 runs (169 atoms): 113 to 1,026 s each on 16 vCPUs (AMD EPYC, Intel Xeon).", "HSE06 single point, 4 runs (169 atoms): 698 to 1,092 s each on 16 vCPUs (AMD EPYC, Intel Xeon)."]}